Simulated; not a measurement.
{"material": "amorphous Zn₀.₇Zr₀.₃O₁.₃ on GaN", "family": "amorphous insulators on GaN and silicon carbide", "design": {"channel": "GaN", "host": "Zn", "guest": "Zr", "share": 0.3, "nitrogen": 0}, "what": "one periodic stack of amorphous Zn₀.₇Zr₀.₃O₁.₃ and GaN(0001), with two interfaces", "formula": "Ga120Zn39Zr17H18N120O82", "method": "Quenched from the melt with the learned potential PET-MAD, and partly relaxed in r²SCAN with the channel's inner planes held. The barriers use this stack's line-up, HSE06 edges for the channel, and dielectric-dependent PBE0 edges for the vibrating glass. The channel is two mirrored halves, whose backs are capped with hydrogen and face each other across a gap.", "check_against_measurements": {"summary": "Barriers for holes were compared with 18 photoemission values from three groups, mostly of simple oxides on GaN. A change of insulator within one group's values was 0.63 eV off, against 1.03 eV for predicting no change, but among the metal oxides alone it was hardly better than predicting no change. Barriers for electrons failed the same check (1.6 eV off, no better than no change), and oxynitrides, the interface's own dipole and the other properties are unchecked.", "properties": {"barrier for holes": {"bar": "missed, with an error in a change of 0.63 eV, where 0.5 was allowed and predicting no change gives 1.03", "least_change_taken_as_resolved": "0.65 eV"}}, "failed": {"barrier for electrons": "an error in a change of 1.63 eV, against a bar of 0.50 and 1.60 for predicting no change"}}, "known_limit": "Against 12 measured cases on GaN and SiC, ten of this method's conduction edges were within about 0.8 eV, as often high as low. MgO's was about 3 eV too low, and that of an oxide of Al and Ti 1.5 eV too high. So a change in the barrier for electrons between insulators was no better than predicting none.", "caveats": ["By our own rule, a cell is partly crystallised if its cations' strongest Bragg peak is over half a perfect crystal's. Glassy ones have 0.15 to 0.4 of it, and some lie between.", "The hybrid's gaps of these glasses can miss those of real films by about 2 eV either way. Silica's is 9.9 eV against a measured 8.9 (Afanas'ev and Stesmans, 2000), and MgO's barriers on GaN are 2.3 eV for holes and 0.1 for electrons, against a measured 1.2 and 2.8 (Supardan and colleagues, 2019)."], "against_photoemission": "This very pair wasn't compared. In the check's ZnO on GaN, the barrier for holes is 0.71 eV below one group's measured value. This design may miss by another amount.", "quench_ps": 14.1, "partly_crystallised": false, "strongest_bragg_peak_of_the_cations": 0.262, "barriers_ev": {"electrons": 0.119, "holes": 0.932}, "r2scan_gap_at_one_k_point_ev": 2.12, "largest_force_left_ev_angstrom": 0.096, "structure_from_learned_potential": {"lattice_angstrom": [[9.567, 5.524, 0.0], [-9.567, 5.524, 0.0], [0.0, 0.0, 48.908]], "sites_fractional": [["Ga", 0.0009, 0.5018, 0.575], ["Ga", 0.17, 0.8312, 0.575], ["Ga", 0.004, 0.0023, 0.5728], ["Ga", 0.1681, 0.3323, 0.5734], ["Ga", 0.3343, 0.6661, 0.5729], ["Ga", 0.3367, 0.1678, 0.5736], ["Ga", 0.5032, 0.5018, 0.574], ["Ga", 0.6723, 0.8342, 0.5728], ["Ga", 0.5026, 0.9988, 0.5744], ["Ga", 0.6682, 0.3323, 0.5732], ["Ga", 0.8383, 0.67, 0.5746], ["Ga", 0.834, 0.1661, 0.5736], ["N", 0.1672, 0.6648, 0.5604], ["N", 0.3361, 0.9995, 0.5614], ["N", 0.1697, 0.1673, 0.56], ["N", 0.3354, 0.4993, 0.5606], ["N", 0.5034, 0.833, 0.5606], ["N", 0.5031, 0.3352, 0.5606], ["N", 0.6707, 0.6669, 0.5606], ["N", 0.837, 0.0016, 0.5601], ["N", 0.6676, 0.1657, 0.5604], ["N", 0.8347, 0.5015, 0.5612], ["N", 0.0042, 0.835, 0.5609], ["N", 0.0007, 0.3344, 0.5612], ["Ga", 0.1663, 0.6663, 0.5208], ["Ga", 0.3335, 0.9996, 0.5212], ["Ga", 0.1672, 0.1668, 0.5204], ["Ga", 0.3337, 0.4998, 0.5207], ["Ga", 0.5005, 0.8335, 0.5207], ["Ga", 0.5004, 0.3337, 0.5207], ["Ga", 0.6673, 0.6664, 0.5207], ["Ga", 0.8339, 0.0004, 0.5204], ["Ga", 0.6666, 0.1663, 0.5207], ["Ga", 0.8338, 0.5004, 0.5211], ["Ga", 0.0007, 0.8333, 0.521], ["Ga", 0.0001, 0.3338, 0.5211], ["N", 0.0, 0.5, 0.5075], ["N", 0.1667, 0.8333, 0.5075], ["N", 0.0, 0.0, 0.5075], ["N", 0.1667, 0.3333, 0.5075], ["N", 0.3333, 0.6667, 0.5075], ["N", 0.3333, 0.1667, 0.5075], ["N", 0.5, 0.5, 0.5075], ["N", 0.6667, 0.8333, 0.5075], ["N", 0.5, 0.0, 0.5075], ["N", 0.6667, 0.3333, 0.5075], ["N", 0.8333, 0.6667, 0.5075], ["N", 0.8333, 0.1667, 0.5075], ["Ga", 0.0, 0.5, 0.4675], ["Ga", 0.1667, 0.8333, 0.4675], ["Ga", 0.0, 0.0, 0.4675], ["Ga", 0.1667, 0.3333, 0.4675], ["Ga", 0.3333, 0.6667, 0.4675], ["Ga", 0.3333, 0.1667, 0.4675], ["Ga", 0.5, 0.5, 0.4675], ["Ga", 0.6667, 0.8333, 0.4675], ["Ga", 0.5, 0.0, 0.4675], ["Ga", 0.6667, 0.3333, 0.4675], ["Ga", 0.8333, 0.6667, 0.4675], ["Ga", 0.8333, 0.1667, 0.4675], ["N", 0.1667, 0.6667, 0.4544], ["N", 0.3333, 1.0, 0.4544], ["N", 0.1667, 0.1667, 0.4544], ["N", 0.3333, 0.5, 0.4544], ["N", 0.5, 0.8333, 0.4544], ["N", 0.5, 0.3333, 0.4544], ["N", 0.6667, 0.6667, 0.4544], ["N", 0.8333, 1.0, 0.4544], ["N", 0.6667, 0.1667, 0.4544], ["N", 0.8333, 0.5, 0.4544], ["N", 0.0, 0.8333, 0.4544], ["N", 1.0, 0.3333, 0.4544], ["Ga", 0.1667, 0.6667, 0.4144], ["Ga", 0.3333, 1.0, 0.4144], ["Ga", 0.1667, 0.1667, 0.4144], ["Ga", 0.3333, 0.5, 0.4144], ["Ga", 0.5, 0.8333, 0.4144], ["Ga", 0.5, 0.3333, 0.4144], ["Ga", 0.6667, 0.6667, 0.4144], ["Ga", 0.8333, 1.0, 0.4144], ["Ga", 0.6667, 0.1667, 0.4144], ["Ga", 0.8333, 0.5, 0.4144], ["Ga", 0.0, 0.8333, 0.4144], ["Ga", 1.0, 0.3333, 0.4144], ["N", 0.0, 0.5, 0.4013], ["N", 0.1667, 0.8333, 0.4013], ["N", 0.0, 0.0, 0.4013], ["N", 0.1667, 0.3333, 0.4013], ["N", 0.3333, 0.6667, 0.4013], ["N", 0.3333, 0.1667, 0.4013], ["N", 0.5, 0.5, 0.4013], ["N", 0.6667, 0.8333, 0.4013], ["N", 0.5, 0.0, 0.4013], ["N", 0.6667, 0.3333, 0.4013], ["N", 0.8333, 0.6667, 0.4013], ["N", 0.8333, 0.1667, 0.4013], ["Ga", 0.0, 0.5, 0.3613], ["Ga", 0.1667, 0.8333, 0.3613], ["Ga", 0.0, 0.0, 0.3613], ["Ga", 0.1667, 0.3333, 0.3613], ["Ga", 0.3333, 0.6667, 0.3613], ["Ga", 0.3333, 0.1667, 0.3613], ["Ga", 0.5, 0.5, 0.3613], ["Ga", 0.6667, 0.8333, 0.3613], ["Ga", 0.5, 0.0, 0.3613], ["Ga", 0.6667, 0.3333, 0.3613], ["Ga", 0.8333, 0.6667, 0.3613], ["Ga", 0.8333, 0.1667, 0.3613], ["N", 0.1667, 0.6667, 0.3482], ["N", 0.3333, 1.0, 0.3482], ["N", 0.1667, 0.1667, 0.3482], ["N", 0.3333, 0.5, 0.3482], ["N", 0.5, 0.8333, 0.3482], ["N", 0.5, 0.3333, 0.3482], ["N", 0.6667, 0.6667, 0.3482], ["N", 0.8333, 1.0, 0.3482], ["N", 0.6667, 0.1667, 0.3482], ["N", 0.8333, 0.5, 0.3482], ["N", 0.0, 0.8333, 0.3482], ["N", 1.0, 0.3333, 0.3482], ["H", 0.3333, 1.0, 0.3273], ["H", 0.1667, 0.1667, 0.3273], ["H", 0.3333, 0.5, 0.3273], ["H", 0.5, 0.8333, 0.3273], ["H", 0.6667, 0.6667, 0.3273], ["H", 0.6667, 0.1667, 0.3273], ["H", 0.8333, 0.5, 0.3273], ["H", 0.0, 0.8333, 0.3273], ["H", 1.0, 0.3333, 0.3273], ["Ga", 0.0012, 0.5021, 0.0003], ["Ga", 0.1695, 0.8297, 0.9983], ["Ga", 0.9994, 0.9977, 1.0], ["Ga", 0.1649, 0.3318, 0.0006], ["Ga", 0.3358, 0.6683, 0.0027], ["Ga", 0.3312, 0.1618, 0.9998], ["Ga", 0.497, 0.497, 0.9986], ["Ga", 0.667, 0.8327, 0.0003], ["Ga", 0.4986, 0.9951, 0.9996], ["Ga", 0.6636, 0.3311, 0.0012], ["Ga", 0.8282, 0.6609, 0.0001], ["Ga", 0.8312, 0.1639, 0.0005], ["N", 0.1671, 0.6664, 0.0137], ["N", 0.3328, 0.9954, 0.013], ["N", 0.1657, 0.1646, 0.0128], ["N", 0.3323, 0.4975, 0.0131], ["N", 0.5037, 0.8347, 0.0141], ["N", 0.496, 0.3308, 0.0129], ["N", 0.663, 0.6635, 0.0128], ["N", 0.8348, 0.9998, 0.0134], ["N", 0.6642, 0.1634, 0.0128], ["N", 0.831, 0.4976, 0.0136], ["N", 0.9999, 0.8292, 0.0116], ["N", 0.9977, 0.3322, 0.013], ["Ga", 0.1664, 0.6671, 0.0533], ["Ga", 0.3333, 0.999, 0.0528], ["Ga", 0.1668, 0.1663, 0.0529], ["Ga", 0.3337, 0.4994, 0.0531], ["Ga", 0.5012, 0.8343, 0.0535], ["Ga", 0.4992, 0.3332, 0.0528], ["Ga", 0.6659, 0.666, 0.0528], ["Ga", 0.8337, 0.0, 0.0532], ["Ga", 0.6662, 0.1659, 0.053], ["Ga", 0.8332, 0.4999, 0.0532], ["Ga", 0.0005, 0.8327, 0.0524], ["Ga", 0.9997, 0.3333, 0.053], ["N", 0.0, 0.5, 0.0662], ["N", 0.1667, 0.8333, 0.0662], ["N", 0.0, 0.0, 0.0662], ["N", 0.1667, 0.3333, 0.0662], ["N", 0.3333, 0.6667, 0.0662], ["N", 0.3333, 0.1667, 0.0662], ["N", 0.5, 0.5, 0.0662], ["N", 0.6667, 0.8333, 0.0662], ["N", 0.5, 0.0, 0.0662], ["N", 0.6667, 0.3333, 0.0662], ["N", 0.8333, 0.6667, 0.0662], ["N", 0.8333, 0.1667, 0.0662], ["Ga", 0.0, 0.5, 0.1062], ["Ga", 0.1667, 0.8333, 0.1062], ["Ga", 0.0, 0.0, 0.1062], ["Ga", 0.1667, 0.3333, 0.1062], ["Ga", 0.3333, 0.6667, 0.1062], ["Ga", 0.3333, 0.1667, 0.1062], ["Ga", 0.5, 0.5, 0.1062], ["Ga", 0.6667, 0.8333, 0.1062], ["Ga", 0.5, 0.0, 0.1062], ["Ga", 0.6667, 0.3333, 0.1062], ["Ga", 0.8333, 0.6667, 0.1062], ["Ga", 0.8333, 0.1667, 0.1062], ["N", 0.1667, 0.6667, 0.1193], ["N", 0.3333, 1.0, 0.1193], ["N", 0.1667, 0.1667, 0.1193], ["N", 0.3333, 0.5, 0.1193], ["N", 0.5, 0.8333, 0.1193], ["N", 0.5, 0.3333, 0.1193], ["N", 0.6667, 0.6667, 0.1193], ["N", 0.8333, 1.0, 0.1193], ["N", 0.6667, 0.1667, 0.1193], ["N", 0.8333, 0.5, 0.1193], ["N", 0.0, 0.8333, 0.1193], ["N", 1.0, 0.3333, 0.1193], ["Ga", 0.1667, 0.6667, 0.1593], ["Ga", 0.3333, 1.0, 0.1593], ["Ga", 0.1667, 0.1667, 0.1593], ["Ga", 0.3333, 0.5, 0.1593], ["Ga", 0.5, 0.8333, 0.1593], ["Ga", 0.5, 0.3333, 0.1593], ["Ga", 0.6667, 0.6667, 0.1593], ["Ga", 0.8333, 1.0, 0.1593], ["Ga", 0.6667, 0.1667, 0.1593], ["Ga", 0.8333, 0.5, 0.1593], ["Ga", 0.0, 0.8333, 0.1593], ["Ga", 1.0, 0.3333, 0.1593], ["N", 0.0, 0.5, 0.1724], ["N", 0.1667, 0.8333, 0.1724], ["N", 0.0, 0.0, 0.1724], ["N", 0.1667, 0.3333, 0.1724], ["N", 0.3333, 0.6667, 0.1724], ["N", 0.3333, 0.1667, 0.1724], ["N", 0.5, 0.5, 0.1724], ["N", 0.6667, 0.8333, 0.1724], ["N", 0.5, 0.0, 0.1724], ["N", 0.6667, 0.3333, 0.1724], ["N", 0.8333, 0.6667, 0.1724], ["N", 0.8333, 0.1667, 0.1724], ["Ga", 0.0, 0.5, 0.2124], ["Ga", 0.1667, 0.8333, 0.2124], ["Ga", 0.0, 0.0, 0.2124], ["Ga", 0.1667, 0.3333, 0.2124], ["Ga", 0.3333, 0.6667, 0.2124], ["Ga", 0.3333, 0.1667, 0.2124], ["Ga", 0.5, 0.5, 0.2124], ["Ga", 0.6667, 0.8333, 0.2124], ["Ga", 0.5, 0.0, 0.2124], ["Ga", 0.6667, 0.3333, 0.2124], ["Ga", 0.8333, 0.6667, 0.2124], ["Ga", 0.8333, 0.1667, 0.2124], ["N", 0.1667, 0.6667, 0.2255], ["N", 0.3333, 1.0, 0.2255], ["N", 0.1667, 0.1667, 0.2255], ["N", 0.3333, 0.5, 0.2255], ["N", 0.5, 0.8333, 0.2255], ["N", 0.5, 0.3333, 0.2255], ["N", 0.6667, 0.6667, 0.2255], ["N", 0.8333, 1.0, 0.2255], ["N", 0.6667, 0.1667, 0.2255], ["N", 0.8333, 0.5, 0.2255], ["N", 0.0, 0.8333, 0.2255], ["N", 1.0, 0.3333, 0.2255], ["H", 0.3333, 1.0, 0.2464], ["H", 0.1667, 0.1667, 0.2464], ["H", 0.3333, 0.5, 0.2464], ["H", 0.5, 0.8333, 0.2464], ["H", 0.6667, 0.6667, 0.2464], ["H", 0.6667, 0.1667, 0.2464], ["H", 0.8333, 0.5, 0.2464], ["H", 0.0, 0.8333, 0.2464], ["H", 1.0, 0.3333, 0.2464], ["Zr", 0.6355, 0.4719, 0.9346], ["Zn", 0.7174, 0.0498, 0.7977], ["O", 0.5397, 0.8823, 0.8103], ["Zr", 0.6794, 0.6634, 0.6387], ["O", 0.1416, 0.3545, 0.8643], ["O", 0.5228, 0.9939, 0.6121], ["Zn", 0.9085, 0.2399, 0.6878], ["Zn", 0.0396, 0.6059, 0.695], ["O", 0.7148, 0.4218, 0.7612], ["O", 0.6944, 0.8533, 0.9631], ["O", 0.63, 0.1734, 0.8035], ["O", 0.5008, 0.6002, 0.8555], ["O", 0.57, 0.8541, 0.7213], ["Zr", 0.4666, 0.1641, 0.8834], ["Zn", 0.5749, 0.1963, 0.6969], ["O", 0.9956, 0.5138, 0.9633], ["Zn", 0.0262, 0.8471, 0.6295], ["Zr", 0.3446, 0.7993, 0.9348], ["O", 0.8299, 0.1661, 0.9617], ["O", 0.2843, 0.1384, 0.8705], ["O", 0.9807, 0.7248, 0.7797], ["Zn", 0.912, 0.5384, 0.775], ["Zn", 0.9061, 0.9335, 0.7125], ["O", 0.1824, 0.51, 0.6517], ["O", 0.182, 0.8233, 0.9597], ["O", 0.0108, 0.1745, 0.6564], ["O", 0.0193, 0.0666, 0.8548], ["O", 0.5208, 0.845, 0.9131], ["O", 0.5711, 0.3324, 0.8581], ["Zr", 0.1903, 0.0869, 0.8322], ["O", 0.3077, 0.6482, 0.7395], ["O", 0.9956, 0.8177, 0.9229], ["Zr", 0.6554, 0.1584, 0.6376], ["O", 0.6865, 0.5013, 0.6537], ["Zn", 0.1431, 0.4575, 0.8942], ["O", 0.9668, 0.4077, 0.7654], ["Zn", 0.3359, 0.5045, 0.6301], ["O", 0.3377, 0.6697, 0.6107], ["O", 0.5428, 0.0293, 0.7591], ["O", 0.5118, 0.5163, 0.6121], ["Zn", 0.5788, 0.2307, 0.7676], ["O", 0.1511, 0.7505, 0.6719], ["Zn", 0.3221, 0.5095, 0.9486], ["O", 0.1666, 0.3267, 0.6112], ["Zr", 0.1333, 0.8991, 0.7681], ["O", 0.7691, 0.7467, 0.7173], ["O", 0.7401, 0.2069, 0.7129], ["Zr", 0.1796, 0.9933, 0.9353], ["Zn", 0.4048, 0.5457, 0.7371], ["O", 0.6345, 0.1449, 0.9088], ["Zr", 0.2427, 0.9535, 0.6893], ["O", 0.149, 0.9954, 0.6563], ["O", 0.0893, 0.0351, 0.7947], ["O", 0.3473, 0.3443, 0.6553], ["Zn", 0.8118, 0.3157, 0.8948], ["O", 0.7735, 0.975, 0.7637], ["Zr", 0.9889, 0.1073, 0.7708], ["Zn", 0.1334, 0.489, 0.746], ["Zn", 0.9758, 0.2446, 0.8411], ["Zn", 0.5093, 0.8206, 0.6256], ["O", 0.3246, 0.2857, 0.8205], ["O", 0.9495, 0.1254, 0.7157], ["Zn", 0.5099, 0.3355, 0.6335], ["O", 0.4854, 0.4873, 0.9604], ["O", 0.4309, 0.9871, 0.7021], ["Zn", 0.5957, 0.9895, 0.8817], ["Zn", 0.1546, 0.2085, 0.7208], ["O", 0.0313, 0.9782, 0.7451], ["Zn", 0.1727, 0.6682, 0.6331], ["Zn", 0.2136, 0.466, 0.6857], ["Zr", 0.8483, 0.0079, 0.637], ["O", 0.6571, 0.3273, 0.9632], ["O", 0.8461, 0.6819, 0.6129], ["O", 0.2923, 0.8469, 0.7757], ["Zn", 0.5034, 0.1537, 0.9445], ["O", 0.4974, 0.2976, 0.9165], ["Zn", 0.6714, 0.7875, 0.747], ["O", 0.0001, 0.9993, 0.9615], ["Zn", 0.6719, 0.248, 0.8395], ["Zn", 0.5671, 0.7099, 0.8901], ["Zn", 0.5483, 0.7606, 0.8348], ["Zn", 0.8603, 0.9808, 0.876], ["Zn", 0.8592, 0.3767, 0.7314], ["O", 0.828, 0.1558, 0.6116], ["O", 0.2591, 0.1312, 0.7043], ["O", 0.8462, 0.9954, 0.9157], ["O", 0.4987, 0.9837, 0.961], ["Zr", 0.8197, 0.8208, 0.9376], ["O", 0.5069, 0.0512, 0.8554], ["Zr", 0.189, 0.1744, 0.6366], ["O", 0.1605, 0.8115, 0.612], ["O", 0.6725, 0.8807, 0.8658], ["Zr", 0.3845, 0.8633, 0.7376], ["O", 0.3032, 0.4088, 0.7103], ["O", 0.9172, 0.1546, 0.8058], ["Zn", 0.0121, 0.348, 0.6322], ["O", 0.0094, 0.0127, 0.6112], ["O", 0.2575, 0.9582, 0.8227], ["Zr", 0.431, 0.9878, 0.8032], ["O", 0.3387, 0.1881, 0.6108], ["O", 0.3295, 0.9742, 0.9147], ["O", 0.5165, 0.184, 0.6595], ["O", 0.8409, 0.3125, 0.6564], ["O", 0.0469, 0.4356, 0.7072], ["O", 0.8305, 0.8419, 0.6578], ["O", 0.5701, 0.5875, 0.7541], ["O", 0.1757, 0.285, 0.7605], ["Zn", 0.8257, 0.4774, 0.6329], ["O", 0.2581, 0.6016, 0.9172], ["Zr", 0.7023, 0.5394, 0.7289], ["Zn", 0.6652, 0.9952, 0.9403], ["O", 0.6895, 0.8376, 0.6109], ["O", 0.8126, 0.4665, 0.9187], ["Zn", 0.7017, 0.0504, 0.7347], ["O", 0.3221, 0.1266, 0.9629], ["O", 0.9755, 0.3134, 0.915], ["O", 0.3769, 0.1301, 0.776], ["O", 0.992, 0.5014, 0.6132], ["O", 0.5228, 0.6988, 0.6563], ["O", 0.8862, 0.5582, 0.7184], ["Zn", 0.4689, 0.4218, 0.8448], ["Zn", 0.8433, 0.3475, 0.9479], ["Zn", 0.4015, 0.3211, 0.6911], ["O", 0.6644, 0.3175, 0.6112], ["O", 0.1929, 0.8584, 0.7282], ["Zr", 0.0061, 0.1824, 0.9383], ["O", 0.8329, 0.2715, 0.8582], ["O", 0.8044, 0.6488, 0.9619], ["O", 0.1446, 0.1457, 0.9177], ["Zn", 0.1638, 0.2132, 0.8814], ["O", 0.6686, 0.6555, 0.9151], ["O", 0.6848, 0.007, 0.6593], ["Zn", 0.9722, 0.6456, 0.9413], ["Zn", 0.5889, 0.8389, 0.6835], ["Zn", 0.3083, 0.2549, 0.7806], ["O", 0.1601, 0.3349, 0.9623], ["O", 0.5666, 0.3642, 0.7105], ["O", 0.3573, 0.6846, 0.9656]]}, "structure_after_r2scan": {"lattice_angstrom": [[9.567, 5.524, 0.0], [-9.567, 5.524, 0.0], [0.0, 0.0, 48.908]], "sites_fractional": [["Ga", 0.9988, 0.4993, 0.5737], ["Ga", 0.1659, 0.8316, 0.5763], ["Ga", 0.0049, 0.0032, 0.5726], ["Ga", 0.1682, 0.3348, 0.5731], ["Ga", 0.3358, 0.6666, 0.5726], ["Ga", 0.3382, 0.1705, 0.5733], ["Ga", 0.5031, 0.5023, 0.574], ["Ga", 0.6726, 0.8342, 0.5725], ["Ga", 0.5024, 0.9981, 0.5746], ["Ga", 0.6679, 0.3321, 0.5728], ["Ga", 0.8364, 0.6681, 0.5738], ["Ga", 0.8335, 0.1653, 0.5733], ["N", 0.1673, 0.6667, 0.561], ["N", 0.3346, 0.9987, 0.5622], ["N", 0.1706, 0.1693, 0.5599], ["N", 0.3361, 0.5002, 0.5603], ["N", 0.5041, 0.8339, 0.5605], ["N", 0.5043, 0.3369, 0.5603], ["N", 0.6697, 0.667, 0.5602], ["N", 0.8373, 0.0016, 0.5599], ["N", 0.6667, 0.1647, 0.5604], ["N", 0.834, 0.5003, 0.5605], ["N", 0.0032, 0.8349, 0.561], ["N", 0.9999, 0.3332, 0.5607], ["Ga", 0.1665, 0.667, 0.5211], ["Ga", 0.3332, 0.9993, 0.5216], ["Ga", 0.1672, 0.1672, 0.5205], ["Ga", 0.3339, 0.4999, 0.5206], ["Ga", 0.5007, 0.8338, 0.5207], ["Ga", 0.5007, 0.3342, 0.5206], ["Ga", 0.6671, 0.6664, 0.5206], ["Ga", 0.834, 0.0004, 0.5204], ["Ga", 0.6664, 0.1661, 0.5207], ["Ga", 0.8334, 0.5002, 0.5207], ["Ga", 0.0007, 0.8334, 0.521], ["Ga", 1.0, 0.3335, 0.5208], ["N", 0.0, 0.5, 0.5075], ["N", 0.1667, 0.8333, 0.5075], ["N", 0.0, 0.0, 0.5075], ["N", 0.1667, 0.3333, 0.5075], ["N", 0.3333, 0.6667, 0.5075], ["N", 0.3333, 0.1667, 0.5075], ["N", 0.5, 0.5, 0.5075], ["N", 0.6667, 0.8333, 0.5075], ["N", 0.5, 0.0, 0.5075], ["N", 0.6667, 0.3333, 0.5075], ["N", 0.8333, 0.6667, 0.5075], ["N", 0.8333, 0.1667, 0.5075], ["Ga", 0.0, 0.5, 0.4675], ["Ga", 0.1667, 0.8333, 0.4675], ["Ga", 0.0, 0.0, 0.4675], ["Ga", 0.1667, 0.3333, 0.4675], ["Ga", 0.3333, 0.6667, 0.4675], ["Ga", 0.3333, 0.1667, 0.4675], ["Ga", 0.5, 0.5, 0.4675], ["Ga", 0.6667, 0.8333, 0.4675], ["Ga", 0.5, 0.0, 0.4675], ["Ga", 0.6667, 0.3333, 0.4675], ["Ga", 0.8333, 0.6667, 0.4675], ["Ga", 0.8333, 0.1667, 0.4675], ["N", 0.1667, 0.6667, 0.4544], ["N", 0.3333, 1.0, 0.4544], ["N", 0.1667, 0.1667, 0.4544], ["N", 0.3333, 0.5, 0.4544], ["N", 0.5, 0.8333, 0.4544], ["N", 0.5, 0.3333, 0.4544], ["N", 0.6667, 0.6667, 0.4544], ["N", 0.8333, 1.0, 0.4544], ["N", 0.6667, 0.1667, 0.4544], ["N", 0.8333, 0.5, 0.4544], ["N", 0.0, 0.8333, 0.4544], ["N", 1.0, 0.3333, 0.4544], ["Ga", 0.1667, 0.6667, 0.4144], ["Ga", 0.3333, 1.0, 0.4144], ["Ga", 0.1667, 0.1667, 0.4144], ["Ga", 0.3333, 0.5, 0.4144], ["Ga", 0.5, 0.8333, 0.4144], ["Ga", 0.5, 0.3333, 0.4144], ["Ga", 0.6667, 0.6667, 0.4144], ["Ga", 0.8333, 1.0, 0.4144], ["Ga", 0.6667, 0.1667, 0.4144], ["Ga", 0.8333, 0.5, 0.4144], ["Ga", 0.0, 0.8333, 0.4144], ["Ga", 1.0, 0.3333, 0.4144], ["N", 0.0, 0.5, 0.4013], ["N", 0.1667, 0.8333, 0.4013], ["N", 0.0, 0.0, 0.4013], ["N", 0.1667, 0.3333, 0.4013], ["N", 0.3333, 0.6667, 0.4013], ["N", 0.3333, 0.1667, 0.4013], ["N", 0.5, 0.5, 0.4013], ["N", 0.6667, 0.8333, 0.4013], ["N", 0.5, 0.0, 0.4013], ["N", 0.6667, 0.3333, 0.4013], ["N", 0.8333, 0.6667, 0.4013], ["N", 0.8333, 0.1667, 0.4013], ["Ga", 0.0, 0.5, 0.3613], ["Ga", 0.1667, 0.8333, 0.3613], ["Ga", 0.0, 0.0, 0.3613], ["Ga", 0.1667, 0.3333, 0.3613], ["Ga", 0.3333, 0.6667, 0.3613], ["Ga", 0.3333, 0.1667, 0.3613], ["Ga", 0.5, 0.5, 0.3613], ["Ga", 0.6667, 0.8333, 0.3613], ["Ga", 0.5, 0.0, 0.3613], ["Ga", 0.6667, 0.3333, 0.3613], ["Ga", 0.8333, 0.6667, 0.3613], ["Ga", 0.8333, 0.1667, 0.3613], ["N", 0.1667, 0.6667, 0.3482], ["N", 0.3333, 1.0, 0.3482], ["N", 0.1667, 0.1667, 0.3482], ["N", 0.3333, 0.5, 0.3482], ["N", 0.5, 0.8333, 0.3482], ["N", 0.5, 0.3333, 0.3482], ["N", 0.6667, 0.6667, 0.3482], ["N", 0.8333, 1.0, 0.3482], ["N", 0.6667, 0.1667, 0.3482], ["N", 0.8333, 0.5, 0.3482], ["N", 0.0, 0.8333, 0.3482], ["N", 1.0, 0.3333, 0.3482], ["H", 0.3333, 1.0, 0.3273], ["H", 0.1667, 0.1667, 0.3273], ["H", 0.3333, 0.5, 0.3273], ["H", 0.5, 0.8333, 0.3273], ["H", 0.6667, 0.6667, 0.3273], ["H", 0.6667, 0.1667, 0.3273], ["H", 0.8333, 0.5, 0.3273], ["H", 0.0, 0.8333, 0.3273], ["H", 1.0, 0.3333, 0.3273], ["Ga", 0.9998, 0.5036, 0.0002], ["Ga", 0.1676, 0.8315, 0.9985], ["Ga", 0.9979, 0.9995, 0.0001], ["Ga", 0.1634, 0.3334, 0.0005], ["Ga", 0.3346, 0.6706, 0.0027], ["Ga", 0.3303, 0.1633, 0.9997], ["Ga", 0.4954, 0.4988, 0.9988], ["Ga", 0.6658, 0.8334, 0.0008], ["Ga", 0.4972, 0.997, 0.9996], ["Ga", 0.6623, 0.3327, 0.0009], ["Ga", 0.8267, 0.6625, 0.0002], ["Ga", 0.8292, 0.165, 0.0009], ["N", 0.1657, 0.668, 0.0137], ["N", 0.3315, 0.997, 0.013], ["N", 0.165, 0.1664, 0.0128], ["N", 0.3308, 0.4993, 0.0131], ["N", 0.5027, 0.8366, 0.0142], ["N", 0.4949, 0.3323, 0.0128], ["N", 0.6617, 0.6643, 0.0131], ["N", 0.8335, 0.0011, 0.0136], ["N", 0.6627, 0.1652, 0.0129], ["N", 0.8298, 0.499, 0.0135], ["N", 0.9986, 0.831, 0.0117], ["N", 0.9965, 0.3337, 0.013], ["Ga", 0.1661, 0.6672, 0.0533], ["Ga", 0.3331, 0.9992, 0.0528], ["Ga", 0.1667, 0.1667, 0.0529], ["Ga", 0.3334, 0.4996, 0.0531], ["Ga", 0.5011, 0.8347, 0.0536], ["Ga", 0.499, 0.3334, 0.0528], ["Ga", 0.6657, 0.666, 0.053], ["Ga", 0.8336, 0.0003, 0.0533], ["Ga", 0.6658, 0.1662, 0.053], ["Ga", 0.833, 0.5, 0.0532], ["Ga", 0.0002, 0.8329, 0.0524], ["Ga", 0.9996, 0.3336, 0.053], ["N", 0.0, 0.5, 0.0662], ["N", 0.1667, 0.8333, 0.0662], ["N", 0.0, 0.0, 0.0662], ["N", 0.1667, 0.3333, 0.0662], ["N", 0.3333, 0.6667, 0.0662], ["N", 0.3333, 0.1667, 0.0662], ["N", 0.5, 0.5, 0.0662], ["N", 0.6667, 0.8333, 0.0662], ["N", 0.5, 0.0, 0.0662], ["N", 0.6667, 0.3333, 0.0662], ["N", 0.8333, 0.6667, 0.0662], ["N", 0.8333, 0.1667, 0.0662], ["Ga", 0.0, 0.5, 0.1062], ["Ga", 0.1667, 0.8333, 0.1062], ["Ga", 0.0, 0.0, 0.1062], ["Ga", 0.1667, 0.3333, 0.1062], ["Ga", 0.3333, 0.6667, 0.1062], ["Ga", 0.3333, 0.1667, 0.1062], ["Ga", 0.5, 0.5, 0.1062], ["Ga", 0.6667, 0.8333, 0.1062], ["Ga", 0.5, 0.0, 0.1062], ["Ga", 0.6667, 0.3333, 0.1062], ["Ga", 0.8333, 0.6667, 0.1062], ["Ga", 0.8333, 0.1667, 0.1062], ["N", 0.1667, 0.6667, 0.1193], ["N", 0.3333, 1.0, 0.1193], ["N", 0.1667, 0.1667, 0.1193], ["N", 0.3333, 0.5, 0.1193], ["N", 0.5, 0.8333, 0.1193], ["N", 0.5, 0.3333, 0.1193], ["N", 0.6667, 0.6667, 0.1193], ["N", 0.8333, 1.0, 0.1193], ["N", 0.6667, 0.1667, 0.1193], ["N", 0.8333, 0.5, 0.1193], ["N", 0.0, 0.8333, 0.1193], ["N", 1.0, 0.3333, 0.1193], ["Ga", 0.1667, 0.6667, 0.1593], ["Ga", 0.3333, 1.0, 0.1593], ["Ga", 0.1667, 0.1667, 0.1593], ["Ga", 0.3333, 0.5, 0.1593], ["Ga", 0.5, 0.8333, 0.1593], ["Ga", 0.5, 0.3333, 0.1593], ["Ga", 0.6667, 0.6667, 0.1593], ["Ga", 0.8333, 1.0, 0.1593], ["Ga", 0.6667, 0.1667, 0.1593], ["Ga", 0.8333, 0.5, 0.1593], ["Ga", 0.0, 0.8333, 0.1593], ["Ga", 1.0, 0.3333, 0.1593], ["N", 0.0, 0.5, 0.1724], ["N", 0.1667, 0.8333, 0.1724], ["N", 0.0, 0.0, 0.1724], ["N", 0.1667, 0.3333, 0.1724], ["N", 0.3333, 0.6667, 0.1724], ["N", 0.3333, 0.1667, 0.1724], ["N", 0.5, 0.5, 0.1724], ["N", 0.6667, 0.8333, 0.1724], ["N", 0.5, 0.0, 0.1724], ["N", 0.6667, 0.3333, 0.1724], ["N", 0.8333, 0.6667, 0.1724], ["N", 0.8333, 0.1667, 0.1724], ["Ga", 0.0, 0.5, 0.2124], ["Ga", 0.1667, 0.8333, 0.2124], ["Ga", 0.0, 0.0, 0.2124], ["Ga", 0.1667, 0.3333, 0.2124], ["Ga", 0.3333, 0.6667, 0.2124], ["Ga", 0.3333, 0.1667, 0.2124], ["Ga", 0.5, 0.5, 0.2124], ["Ga", 0.6667, 0.8333, 0.2124], ["Ga", 0.5, 0.0, 0.2124], ["Ga", 0.6667, 0.3333, 0.2124], ["Ga", 0.8333, 0.6667, 0.2124], ["Ga", 0.8333, 0.1667, 0.2124], ["N", 0.1667, 0.6667, 0.2255], ["N", 0.3333, 1.0, 0.2255], ["N", 0.1667, 0.1667, 0.2255], ["N", 0.3333, 0.5, 0.2255], ["N", 0.5, 0.8333, 0.2255], ["N", 0.5, 0.3333, 0.2255], ["N", 0.6667, 0.6667, 0.2255], ["N", 0.8333, 1.0, 0.2255], ["N", 0.6667, 0.1667, 0.2255], ["N", 0.8333, 0.5, 0.2255], ["N", 0.0, 0.8333, 0.2255], ["N", 1.0, 0.3333, 0.2255], ["H", 0.3333, 1.0, 0.2464], ["H", 0.1667, 0.1667, 0.2464], ["H", 0.3333, 0.5, 0.2464], ["H", 0.5, 0.8333, 0.2464], ["H", 0.6667, 0.6667, 0.2464], ["H", 0.6667, 0.1667, 0.2464], ["H", 0.8333, 0.5, 0.2464], ["H", 0.0, 0.8333, 0.2464], ["H", 1.0, 0.3333, 0.2464], ["Zr", 0.6305, 0.477, 0.9348], ["Zn", 0.6933, 0.0534, 0.7991], ["O", 0.5178, 0.8838, 0.8114], ["Zr", 0.6812, 0.6597, 0.6379], ["O", 0.1291, 0.3631, 0.865], ["O", 0.5245, 0.992, 0.6125], ["Zn", 0.8498, 0.1864, 0.6843], ["Zn", 0.0064, 0.663, 0.7056], ["O", 0.6495, 0.4249, 0.7651], ["O", 0.6897, 0.8502, 0.9636], ["O", 0.6075, 0.1762, 0.8049], ["O", 0.4864, 0.6054, 0.8564], ["O", 0.5417, 0.8675, 0.7215], ["Zr", 0.4577, 0.1751, 0.8831], ["Zn", 0.5522, 0.206, 0.6972], ["O", 0.9919, 0.5159, 0.9632], ["Zn", 0.029, 0.837, 0.6393], ["Zr", 0.3368, 0.8034, 0.9353], ["O", 0.8236, 0.1649, 0.9622], ["O", 0.2736, 0.1486, 0.8719], ["O", 0.9602, 0.7155, 0.7835], ["Zn", 0.8474, 0.5296, 0.774], ["Zn", 0.8744, 0.9232, 0.7169], ["O", 0.1818, 0.5231, 0.6517], ["O", 0.1773, 0.8269, 0.9598], ["O", 0.0098, 0.1737, 0.6554], ["O", 0.0067, 0.0746, 0.8566], ["O", 0.5142, 0.8493, 0.9137], ["O", 0.5563, 0.3391, 0.8574], ["Zr", 0.1733, 0.0889, 0.8342], ["O", 0.2916, 0.6648, 0.7457], ["O", 0.9928, 0.822, 0.9229], ["Zr", 0.6566, 0.1608, 0.6369], ["O", 0.6856, 0.4995, 0.6542], ["Zn", 0.1281, 0.4638, 0.8952], ["O", 0.9295, 0.417, 0.7655], ["Zn", 0.3397, 0.5113, 0.6326], ["O", 0.3424, 0.6719, 0.6103], ["O", 0.5241, 0.0424, 0.7598], ["O", 0.5133, 0.5218, 0.6119], ["Zn", 0.5482, 0.2294, 0.7695], ["O", 0.0805, 0.7784, 0.6758], ["Zn", 0.3173, 0.5137, 0.9487], ["O", 0.1677, 0.3399, 0.6108], ["Zr", 0.1051, 0.8898, 0.7718], ["O", 0.7109, 0.7479, 0.7141], ["O", 0.7195, 0.2163, 0.7125], ["Zr", 0.1755, 0.9993, 0.9353], ["Zn", 0.3532, 0.5361, 0.7385], ["O", 0.6231, 0.1548, 0.9083], ["Zr", 0.2146, 0.9729, 0.6927], ["O", 0.1788, 0.0267, 0.6556], ["O", 0.06, 0.0231, 0.7983], ["O", 0.3479, 0.354, 0.6549], ["Zn", 0.8018, 0.3247, 0.895], ["O", 0.7455, 0.9776, 0.765], ["Zr", 0.9607, 0.0946, 0.7746], ["Zn", 0.1061, 0.5408, 0.7531], ["Zn", 0.9625, 0.2522, 0.8423], ["Zn", 0.5129, 0.8213, 0.6266], ["O", 0.3013, 0.2883, 0.8218], ["O", 0.9081, 0.1143, 0.7157], ["Zn", 0.5091, 0.3357, 0.6355], ["O", 0.4822, 0.4922, 0.9606], ["O", 0.4007, 0.0053, 0.705], ["Zn", 0.5793, 0.9925, 0.8829], ["Zn", 0.1094, 0.2218, 0.7219], ["O", 0.9885, 0.9575, 0.7488], ["Zn", 0.1684, 0.6574, 0.6276], ["Zn", 0.161, 0.4909, 0.6882], ["Zr", 0.8527, 0.0059, 0.6356], ["O", 0.6543, 0.3301, 0.963], ["O", 0.8336, 0.6632, 0.6114], ["O", 0.2735, 0.8536, 0.7785], ["Zn", 0.5024, 0.1567, 0.9435], ["O", 0.4902, 0.306, 0.9166], ["Zn", 0.6241, 0.7917, 0.7482], ["O", 0.9962, 0.0028, 0.9617], ["Zn", 0.664, 0.2608, 0.8394], ["Zn", 0.5597, 0.7149, 0.8907], ["Zn", 0.5293, 0.7648, 0.8359], ["Zn", 0.8455, 0.9855, 0.8767], ["Zn", 0.8534, 0.3878, 0.7275], ["O", 0.8263, 0.1521, 0.6112], ["O", 0.2135, 0.1377, 0.7084], ["O", 0.8361, 0.9974, 0.9167], ["O", 0.4955, 0.9866, 0.9611], ["Zr", 0.8174, 0.8232, 0.9377], ["O", 0.4942, 0.0563, 0.8561], ["Zr", 0.1904, 0.1855, 0.6343], ["O", 0.1479, 0.8078, 0.6137], ["O", 0.6586, 0.8864, 0.8662], ["Zr", 0.3657, 0.8768, 0.7395], ["O", 0.2533, 0.4135, 0.7099], ["O", 0.8916, 0.1521, 0.8084], ["Zn", 0.0103, 0.3471, 0.633], ["O", 0.0158, 0.0238, 0.6105], ["O", 0.2375, 0.9561, 0.8273], ["Zr", 0.4079, 0.9904, 0.8065], ["O", 0.3452, 0.2016, 0.61], ["O", 0.3224, 0.9774, 0.9149], ["O", 0.5224, 0.1883, 0.6588], ["O", 0.8416, 0.309, 0.6562], ["O", 0.043, 0.5088, 0.713], ["O", 0.8518, 0.8397, 0.6543], ["O", 0.5268, 0.5938, 0.7544], ["O", 0.1409, 0.2682, 0.7625], ["Zn", 0.8251, 0.4854, 0.6305], ["O", 0.2499, 0.6076, 0.9175], ["Zr", 0.6466, 0.5332, 0.7307], ["Zn", 0.6594, 0.9887, 0.9416], ["O", 0.6919, 0.8386, 0.6105], ["O", 0.809, 0.4755, 0.9189], ["Zn", 0.6837, 0.063, 0.7355], ["O", 0.3205, 0.1301, 0.9627], ["O", 0.9624, 0.3148, 0.9157], ["O", 0.3457, 0.1241, 0.7802], ["O", 0.9878, 0.4946, 0.6118], ["O", 0.532, 0.7052, 0.6564], ["O", 0.8396, 0.5672, 0.7264], ["Zn", 0.449, 0.4257, 0.845], ["Zn", 0.8387, 0.3498, 0.9478], ["Zn", 0.353, 0.3233, 0.6927], ["O", 0.6662, 0.3163, 0.6107], ["O", 0.1611, 0.8502, 0.7313], ["Zr", 0.9987, 0.1857, 0.9388], ["O", 0.8258, 0.2915, 0.8582], ["O", 0.8013, 0.6526, 0.9621], ["O", 0.1351, 0.149, 0.918], ["Zn", 0.1545, 0.2248, 0.8824], ["O", 0.6656, 0.6608, 0.9149], ["O", 0.6989, 0.0113, 0.6617], ["Zn", 0.9677, 0.6479, 0.9411], ["Zn", 0.5996, 0.8262, 0.687], ["Zn", 0.2825, 0.2537, 0.7821], ["O", 0.1557, 0.3378, 0.9623], ["O", 0.5239, 0.3622, 0.7105], ["O", 0.3526, 0.6879, 0.9657]]}, "definitions": "The barrier for holes is the channel's valence edge less the insulator's, and that for electrons is the insulator's conduction edge less the channel's. By our own rule, the glass's valence edge passes over one filled level for every 20 anions, which in oxides usually puts it 0.2 to 0.7 eV under the highest, and with nitrogen can put it further. Its conduction edge passes over up to as many empty levels that are spread over fewer than ten atoms.", "run_times": ["r²SCAN and HSE06 on the channel's crystal (4 atoms): 11 s on 16 vCPUs (Intel Xeon).", "melt, quench and vibrations of the glass with PET-MAD, 6 runs (122 atoms): 2,888 to 3,012 s each on 4 vCPUs (AMD EPYC).", "r²SCAN relaxation of the glass in the DFT code, 6 runs (122 atoms): 126 to 508 s each on 16 vCPUs (AMD EPYC).", "levels of the glass in the DFT code, once with HSE06 and twice with dielectric-dependent PBE0, 6 runs (122 atoms): 383 to 909 s each on 16 vCPUs (AMD EPYC, Intel Xeon).", "melt and quench of the insulator on the channel with PET-MAD, 10 runs (306 atoms): 651 to 2,883 s each on 16 vCPUs (AMD EPYC, Intel Xeon).", "r²SCAN relaxation of the stack in the DFT code, 10 runs (396 atoms): 434 to 730 s each on 16 vCPUs (AMD EPYC, Intel Xeon)."]}